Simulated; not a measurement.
{"formula": "RbCaH3", "space_group": "Pm-3m", "property": "refractive index and optical absorption", "method": {"name": "r²SCAN by independent particles, moved to HSE06's gap, without excitons, local fields, phonons or spin–orbit coupling", "program": "dft", "known_error": "In our tests on 54 crystals with direct gaps over 1.2 eV, it missed the refractive index measured below the gap by 3% on average, while Abbe numbers were about a quarter too high, and absorption near the edge was often only half the measured."}, "notes": ["The remaining notes are on the crystal's structure and ground state.", "The gap in r²SCAN is typically 20 to 30% too narrow, by our tests."], "structure": {"cell": {"a": 4.515}, "sites": [["Rb", "1a", 0, 0, 0], ["Ca", "1b", 0.5, 0.5, 0.5], ["H", "3c", 0, 0.5, 0.5]], "relaxed_in": "r²SCAN", "starting_structure": "a measured one from the Crystallography Open Database"}, "values": {"refractive_index_at_long_wavelengths": 1.68, "electronic_permittivity": 2.82, "refractive_index_at_589_nm": 1.72, "abbe_number": 22, "onset_of_direct_absorption_at_1_per_μm_eV": 4.46, "onset_above_band_gap_eV": 0.0, "onset_of_direct_absorption_at_10_per_μm_eV": 4.65, "direct_absorption_at_589_nm_per_μm": 0, "efficiency_of_an_ideal_solar_cell_0.5_μm_thick_by_direct_absorption_percent": 0.0}, "ground_state": {"method": "r²SCAN", "program": "dft", "energy_above_hull_meV_per_atom": 9, "magnetic_order": "none"}, "notes_on_the_results": {"notes": ["Every transition is moved up by 0.69 eV, which makes the least direct gap 4.46 eV, as in HSE06. That is also its band gap.", "The transition across r²SCAN's least direct gap, at M, is allowed: its Kane energy 2|p|²/m is 2.80 eV, as a mean over polarisations. That is summed over the 2 transitions within about 0.03 eV of the lowest.", "Up to 11 eV, the mean ε₂, smoothed, has peaks of 2.4 at 5.5 eV, 2.7 at 6.4 eV and 7.2 at 8.1 eV.", "The onsets share the error of HSE06's gap. In our tests on crystals other than halides to which it gave 4 to 6 eV, HSE06 missed 14 measured band gaps by 0.4 eV on average, nearly always too narrow, and 28 edges of absorption by as much, either way."]}, "run_times": {"this_property": ["HSE06 single point with band energies (5 atoms, 54 k-points, bands at 2 k-points): 6 s on 16 vCPUs (AMD EPYC).", "r²SCAN single point with independent-particle optics, 2 runs (5 atoms, 256 k-points): 3 s (1 k-point for the optics, 16 empty bands) and 8 s (24 empty bands) on 4 vCPUs (AMD EPYC).", "Together these used 2.3 vCPU-minutes."]}}